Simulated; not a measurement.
{"subject": "rutile GeO₂ with Sn on 4.17% of the Ge sites (1.5×10²¹ cm⁻³)", "series": ["Dopants on 4.17% of the Ge sites of rutile GeO₂ (1.5×10²¹ cm⁻³)", "Sn on Ge in rutile GeO₂"], "host": {"name": "rutile GeO₂", "space_group": "P4_2/mnm", "conventional_vectors_ang": {"a": [4.412, 0.0, 0.0], "b": [0.0, 4.412, 0.0], "c": [0.0, 0.0, 2.87]}, "about": "Its lattice was relaxed beforehand in our DFT code, with r²SCAN.", "conduction_edge_at": "Γ", "valence_edge_at": "Γ"}, "cell": {"about": "One neutral dopant in a periodic cell with the undoped lattice, so the dopants form an ordered array, all of them substitutional, with no pairs, clusters or compensating defects. It doesn't show whether so much can be dissolved, or how much of it would be active in a real sample. In particular, one neutral dopant can't form a negative DX centre by taking another's electron.", "formula": "Ge23O48Sn", "nearest_dopants_apart_ang": 8.8, "vectors_ang": [[0.0, 8.823, 0.0], [-8.823, 0.0, 0.0], [4.412, 4.412, 8.61]]}, "structure": {"method": "r²SCAN in VASP 6.6.1 (our patched build), on a k-mesh of 3×3×3, through Γ, with our own optimiser. PBEsol first relaxed 6 starts with no symmetry in a cell of 72 atoms: the dopant on its site, with its neighbours moved out or in, with a bond broken in either of two ways, and shaken. r²SCAN then relaxed the lowest few there, each with the symmetry that it nearly had, and the best once more with no symmetry and a bond stretched. A form with less symmetry is taken only if it's lower by about 0.03 eV. In r²SCAN, a dopant whose valence differs from the replaced atom's began with a moment, and unless one is given lost it, or was lower without it. A hybrid's own relaxation, which wasn't run, might trap a carrier that this leaves free.", "site": "Ge site, beside 6 O", "point_group": "mmm", "keeps_the_site's_symmetry": true, "dopant's_move_ang": 0.0, "bonds_ang": ["O 2.003", "O 2.003", "O 2.003", "O 2.003", "O 2.009", "O 2.009"], "the_replaced_atom's_bonds_ang": ["O 1.878", "O 1.878", "O 1.878", "O 1.878", "O 1.908", "O 1.908"], "atoms_near_the_dopant_ang": ["Sn 0.000 0.000 0.000", "O -0.892 0.892 1.555", "O -0.892 0.892 -1.555", "O 0.892 -0.892 1.555", "O 0.892 -0.892 -1.555", "O 1.421 1.421 0.000", "O -1.421 -1.421 0.000", "Ge 0.000 0.000 -2.923", "Ge 0.000 0.000 2.923", "O -3.038 1.333 0.000", "O -1.333 3.038 0.000", "O 1.334 -3.038 0.000", "O 3.038 -1.333 0.000", "Ge -2.218 2.218 1.452", "Ge -2.218 2.218 -1.452", "O 1.359 1.359 -2.873", "O -1.360 -1.359 2.873", "Ge 2.218 -2.218 1.452", "O -1.359 -1.359 -2.873", "Ge 2.218 -2.218 -1.452", "O 1.360 1.359 2.873", "Ge 2.236 2.236 1.445", "Ge 2.236 2.236 -1.445", "Ge -2.236 -2.236 1.445", "Ge -2.236 -2.236 -1.445", "O 0.865 3.565 1.437", "O 3.565 0.865 1.437", "O 0.865 3.565 -1.437", "O 3.565 0.865 -1.437", "O -3.565 -0.865 1.437", "O -0.865 -3.565 1.437", "O -3.565 -0.865 -1.437", "O -0.865 -3.565 -1.437"]}, "lattice_strain": {"method": "r²SCAN in VASP 6.6.1 (our patched build): the doped cell's stress, less the undoped cell's and corrected for the plane waves' cutoff and the forces left on its atoms, over the host's stiffness. This is the strain that would free the cell, to first order, averaged over the dopant's orientations. It includes the free carriers' own effect. The bands below are at the undoped lattice, and the gap's further change is the undoped host's under this strain, in r²SCAN.", "known_error": "Against measured lattices, for 17 dopants in Si, Ge, diamond, GaAs, GaSb and two oxides, the median error in the strain over the dopants' density was 0.25 Å³, or 9%, with every sign right, which passed our check. In those oxides, Nb's in SrTiO₃ was 1% too large, and Sn's in In₂O₃ 37% too small. It has no layered host.", "mean_linear_strain_percent": 0.415, "by_axis_percent": {"across c": 0.369, "along c": 0.506}, "linear_strain_over_the_dopants'_density_ang3": 2.78, "gap's_further_change_eV": -0.177}, "bands": {"method": "Each method is a self-consistent run in VASP 6.6.1 (our patched build) on the structure above, with a Gaussian smearing of 0.08 eV and no spin–orbit coupling. Our own script unfolds its orbitals by projecting them on the host's Bloch states. A doped cell's band edge is where most of the weight of the host's edge state has gone, so the dopant's own states may lie in the gap beyond it. Where the dopant splits degenerate states, an edge or valley is the mean of those that fold onto one k-point of the cell. Changes are from the same cell with no dopant, and an edge's own shift is against the mean potential at the cores of the host's atoms beyond the dopant's neighbours. A share on an atom is that of the weight within all the atoms' spheres. Carriers count as free where over half of their orbital (or 35%, if that gives a whole number of them) lies on the host's few states nearest the edge, or nearly all on its nearest dozen, and the edge itself holds some. Two filled orbitals that share one such state evenly count as one. The plane waves reach 430 eV, with the PAW files Ge_d_GW, O_GW and Sn_d. The array folds host states near the conduction edge onto each other, and the dopant's self-consistent potential mixes them. The scattering potential is the root-mean-square matrix element between those that first become nearly level, about 1.54 eV from the edge and 0.73 Å⁻¹ apart, times the cell's volume. Where a second band is nearly level at the same wavevector, the mean includes the element with it too, which may be zero by symmetry. In the Born approximation the rate of scattering between them goes as its square. It isn't a mobility, and says nothing of scattering between other states. It's left out where the dopant mixes them strongly with further levels.", "known_error": "For 11 isovalent dopants in tetrahedral hosts and In₂O₃, HSE06's change of gap, with the lattice free, always had the measured sign, and a median error of 0.02 eV, or 18% (15 to 34% in the meta-GGAs). It missed our check on the differences between one host's dopants. In our tests on F in ZnO and Al in Si, a cutoff of 620 eV with finer grids moved the meta-GGAs' change of gap, Fermi level and mass by at most 1%. For Al in 54 atoms of Si, a finer k-mesh moved HSE06's by 3%, 1% and under 1%. The array's shape matters. For 147 dopants in two shapes of cell, scaled to one concentration, r²SCAN's change of gap differed by a median of 0.012 eV (28% of it), and for one in ten by over 0.04 eV, or more than its own size.", "HSE06, a screened hybrid": {"k_mesh": "2×2×2, shifted off Γ", "spin": "It was run without spin.", "outcome": "It gives no free carriers.", "undoped_gap_eV": 3.72, "gap_change_eV": 0.097, "conduction_edge": {"shift_eV": 0.081, "weight_kept_percent": 99, "on_the_dopant_percent": 2.2}, "valence_edge": {"shift_eV": -0.016, "weight_kept_percent": 99, "on_the_dopant_percent": 0.0}, "gap_between_the_cell's_filled_and_empty_bands_at_the_k_points_run_eV": 3.817, "conduction_band_at_the_level_that_one_electron_for_each_dopant_would_reach": {"slope_over_the_undoped_band's": 0.99, "with_only_the_seven_nearest_put_down_to_the_array": 0.99, "with_the_array's_own_slowing": 0.99, "weight_kept_percent": 99, "on_the_dopant_percent": 1.6, "mostly_in_its_shell": "s", "on_the_replaced_atom_when_undoped_percent": 2.4}}, "r²SCAN, a meta-GGA": {"k_mesh": "4×4×4, shifted off Γ", "spin": "It was run without spin.", "outcome": "It gives no free carriers.", "undoped_gap_eV": 2.453, "gap_change_eV": 0.099, "conduction_edge": {"shift_eV": 0.084, "weight_kept_percent": 99, "on_the_dopant_percent": 2.1}, "valence_edge": {"shift_eV": -0.014, "weight_kept_percent": 99, "on_the_dopant_percent": 0.0}, "gap_between_the_cell's_filled_and_empty_bands_at_the_k_points_run_eV": 2.552, "conduction_band_at_the_level_that_one_electron_for_each_dopant_would_reach": {"slope_over_the_undoped_band's": 0.99, "with_only_the_seven_nearest_put_down_to_the_array": 0.99, "with_the_array's_own_slowing": 0.99, "weight_kept_percent": 99, "on_the_dopant_percent": 1.3, "mostly_in_its_shell": "s", "on_the_replaced_atom_when_undoped_percent": 2.3}, "scattering_potential_for_electrons_eV_ang3": 3.0}, "TASK, a meta-GGA made for band gaps": {"k_mesh": "4×4×4, shifted off Γ", "spin": "It was run without spin.", "outcome": "It gives no free carriers.", "undoped_gap_eV": 3.386, "gap_change_eV": 0.097, "conduction_edge": {"shift_eV": 0.078, "weight_kept_percent": 99, "on_the_dopant_percent": 2.0}, "valence_edge": {"shift_eV": -0.019, "weight_kept_percent": 99, "on_the_dopant_percent": 0.0}, "gap_between_the_cell's_filled_and_empty_bands_at_the_k_points_run_eV": 3.483, "conduction_band_at_the_level_that_one_electron_for_each_dopant_would_reach": {"slope_over_the_undoped_band's": 0.99, "with_only_the_seven_nearest_put_down_to_the_array": 0.99, "with_the_array's_own_slowing": 0.99, "weight_kept_percent": 99, "on_the_dopant_percent": 1.4, "mostly_in_its_shell": "s", "on_the_replaced_atom_when_undoped_percent": 2.4}}, "LAK, a meta-GGA made for gaps and bonding": {"k_mesh": "4×4×4, shifted off Γ", "spin": "It was run without spin.", "outcome": "It gives no free carriers.", "undoped_gap_eV": 2.87, "gap_change_eV": 0.105, "conduction_edge": {"shift_eV": 0.09, "weight_kept_percent": 99, "on_the_dopant_percent": 2.2}, "valence_edge": {"shift_eV": -0.015, "weight_kept_percent": 99, "on_the_dopant_percent": 0.0}, "gap_between_the_cell's_filled_and_empty_bands_at_the_k_points_run_eV": 2.975, "conduction_band_at_the_level_that_one_electron_for_each_dopant_would_reach": {"slope_over_the_undoped_band's": 0.99, "with_only_the_seven_nearest_put_down_to_the_array": 0.99, "with_the_array's_own_slowing": 0.98, "weight_kept_percent": 99, "on_the_dopant_percent": 1.4, "mostly_in_its_shell": "s", "on_the_replaced_atom_when_undoped_percent": 2.4}, "scattering_potential_for_electrons_eV_ang3": 3.0}, "agreement": "The methods agree on the number of free carriers. At the undoped lattice the gap widens in HSE06, r²SCAN, TASK and LAK."}, "run_times": ["PBEsol relaxation of a doped cell in VASP, 6 runs (72 atoms): 271 to 499 s each on 8 vCPUs (AMD EPYC).", "r²SCAN relaxation of a doped cell in VASP, 2 runs (72 atoms): 954 to 2,861 s each on 32 vCPUs (AMD EPYC).", "r²SCAN stress of the doped cell in VASP (72 atoms): 822 s on 32 vCPUs (AMD EPYC).", "r²SCAN stress of the undoped cell in VASP (72 atoms): 632 s on 32 vCPUs (Intel Xeon).", "r²SCAN bands of the doped cell in VASP (72 atoms): 622 s on 32 vCPUs (Intel Xeon).", "r²SCAN bands of the undoped cell in VASP (72 atoms): 678 s on 32 vCPUs (AMD EPYC).", "TASK bands of the doped cell in VASP (72 atoms): 816 s on 32 vCPUs (AMD EPYC).", "TASK bands of the undoped cell in VASP (72 atoms): 548 s on 32 vCPUs (AMD EPYC).", "LAK bands of the doped cell in VASP (72 atoms): 860 s on 32 vCPUs (AMD EPYC).", "LAK bands of the undoped cell in VASP (72 atoms): 404 s on 32 vCPUs (AMD EPYC).", "HSE06 bands of the doped cell in VASP (72 atoms): 4,174 s on 32 vCPUs (AMD EPYC).", "HSE06 bands of the undoped cell in VASP (72 atoms): 4,300 s on 32 vCPUs (Intel Xeon)."]}